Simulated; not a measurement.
{"formula": "BaAg4Cu3F12", "space_group": "Im-3", "property": "dielectric response", "method": {"name": "r²SCAN finite displacements for the vibrations and the Born charges, by forces and Berry phases, and HSE06 perturbation theory for the electronic permittivity, at 0 K, in its magnetic order", "program": "dft", "known_error": "In our tests of this method on magnetic insulators in which HSE06 gave a value, most of them with a U, the electronic permittivity was typically 5% from the measured one (12 crystals, whose mean errors reached 10%), and the static one typically 7% (15, many measured at room temperature, whose mean errors reached 21%)."}, "notes": ["Perturbation theory here doesn't take r²SCAN with spin, so the electronic permittivity is HSE06's, on the same structure.", "The indices and the reflectance, at normal incidence, hold well below the gap and above the vibrations, and the polarisability is by Clausius and Mossotti's relation.", "Tensors have x along a and y in the plane of a and b, and a Born tensor is that of the atom at its site's listed position, with a row for each direction of the field.", "The listed frequencies are harmonic, at Γ and transverse, with each degenerate set given once, and a negative one is imaginary. Stability away from Γ wasn't calculated.", "The remaining notes are on the crystal's structure and ground state.", "r²SCAN can choose the wrong magnetic order, or give one to a crystal that really has none."], "caution": "Some of these results are doubtful; see the notes after them.", "values": {"static_permittivity": null, "electronic_permittivity": 2.63, "ionic_permittivity": null, "refractive_index": 1.62, "principal_refractive_indices": [1.622, 1.622, 1.622], "birefringence": 0.0, "reflectance_below_the_gap": 0.056, "electronic_polarisability_Å3_per_formula_unit": 25.1, "static_permittivity_tensor": null, "electronic_permittivity_tensor": [[2.63, 0, 0], [0, 2.63, 0], [0, 0, 2.63]], "born_charges_e": [{"site": "Ag", "mean": 1.33, "tensor": [[1.33, -0.1, -0.24], [-0.24, 1.33, -0.1], [-0.1, -0.24, 1.33]]}, {"site": "Ba", "mean": 2.8}, {"site": "Cu", "mean": 1.81, "tensor": [[2.62, 0, 0], [0, 0.67, 0], [0, 0, 2.12]]}, {"site": "F", "mean": -1.13, "tensor": [[-1.01, 0, 0], [0, -1.07, 0.42], [0, 0.38, -1.3]]}], "infrared_active_frequencies_cm-1": [-61, -32, 54, 112, 126, 131, 193, 269, 291, 451, 476], "permittivity_that_each_adds": null, "other_optical_frequencies_cm-1": [-92, 26, 37, 175, 221, 246, 254, 258, 268, 343, 449, 452], "highest_polar_longitudinal_frequency_cm-1": 515}, "structure": {"cell": {"a": 8.419}, "sites": [["Ag", "8c", 0.25, 0.25, 0.25], ["Ba", "2a", 0, 0, 0], ["Cu", "6b", 0, 0.5, 0.5], ["F", "24g", 0, 0.1493, 0.3318]], "relaxed_in": "r²SCAN", "starting_structure": "a calculated one from the Alexandria database"}, "ground_state": {"method": "r²SCAN", "program": "dft", "energy_above_hull_meV_per_atom": 92, "magnetic_order": "ferromagnetic", "kind_of_order_is_decided_in_this_method": false}, "notes_on_the_results": {"notes": ["The static permittivity is too unsure to count as a result. A vibration at Γ is imaginary, at 92i cm⁻¹, so in r²SCAN the crystal would distort, unless zero-point motion or heat holds it. The ions' response holds only at a minimum. Moving the atoms along the vibration at 92i cm⁻¹ would lower the space group to R-3 or C2/m, or further, depending on how its components are combined. From the electrons and the real vibrations alone, the static permittivity would be 6.03. That leaves out a polar vibration that came out imaginary or at zero, so a real crystal's value may be far higher for a field along that vibration's dipole.", "The lowest optical vibration's kinetic energy is 100% F, and the highest one's 68% F and 32% Cu.", "Where the gap without exact exchange is narrow or closed, as it is here, HSE06's electronic permittivity can be far off.", "The structure's symmetry forbids piezoelectricity.", "For comparison, the crystal was relaxed again and calculated wholly in PBEsol, with a U of 7 eV on Cu. Its volume there is 0.8% smaller. Its gap on the k-mesh is then 0.75 eV. That gives a mean electronic permittivity of 4.02 and no firm static one, with the lowest vibration at 91i cm⁻¹. That relaxation, and any run in PBEsol with phonons or Berry phases, count in this record's times, but not in its values.", "The remaining notes are on the crystal's structure and ground state.", "The magnetic order is undecided, since the lowest states are too close to rank with confidence.", "The gap depends on the order: in r²SCAN and on the same k-points, another state, with opposed spins and no net moment, has a gap that is 0.12 eV wider.", "Without a U, the gap in r²SCAN of a compound with moments on an open d shell can be several times too narrow."]}, "run_times": {"this_property": ["r²SCAN finite-difference Γ-point phonons with their ground state (20 atoms, 5×5×5 k-mesh, spin-polarised): 5.0 min on 16 vCPUs (Intel Xeon).", "r²SCAN single point with Berry-phase polarisation (20 atoms, 5×5×5 k-mesh, spin-polarised): 25 s on 4 vCPUs (Intel Xeon).", "r²SCAN single point with Berry-phase polarisation, 8 runs (20 atoms, 5×5×5 k-mesh, spin-polarised): 34 to 87 s each on 16 vCPUs, summing to 6.2 min.", "HSE06 single point (20 atoms, 3×3×3 k-mesh, spin-polarised): 29 s on 16 vCPUs (AMD EPYC).", "HSE06 DFPT permittivity and Born charges with their ground state (20 atoms, 3×3×3 k-mesh, further k-points of its own for the field's response, spin-polarised): 3.5 min on 32 vCPUs (Intel Xeon).", "PBEsol+U single point, 6 runs (20 atoms, spin-polarised): from 9 s (3×3×3 k-mesh, light settings) to 33 s (6×6×6 k-mesh) on 4 vCPUs (Intel Xeon), summing to 1.7 min.", "PBEsol+U search for the lowest filling of the orbitals, 2 runs (20 atoms, 2×2×2 k-mesh, spin-polarised, light settings): 9 to 13 s each on 4 vCPUs (Intel Xeon).", "PBEsol+U relaxation (20 atoms, 4×4×4 k-mesh, spin-polarised, 5 steps): 15 s on 16 vCPUs (Intel Xeon).", "PBEsol+U single point with band energies (20 atoms, 5×5×5 k-mesh, bands at 36 k-points, spin-polarised): 15 s on 16 vCPUs (Intel Xeon).", "PBEsol+U single point with band energies (20 atoms, 5×5×5 k-mesh, bands at 4 k-points, spin-polarised): 24 s on 4 vCPUs (Intel Xeon).", "PBEsol+U DFPT Γ-point phonons, permittivity and Born charges with their ground state (20 atoms, 5×5×5 k-mesh, further k-points of its own for the field's response, spin-polarised): 4.0 min on 16 vCPUs (Intel Xeon).", "Together these used 6.4 vCPU-hours."]}}